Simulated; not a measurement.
{"formula": "CsLiBaP2O7", "space_group": "P2_1/c", "property": "orbital make-up of the electronic states", "method": {"name": "r²SCAN, with Löwdin's projections of the states", "program": "our DFT code", "known_error": "In our tests on 61 crystals, our DFT code and VASP agreed within 0.05 eV on a centre and 1 point on a share nine times in ten, but another choice of orbitals often changes a share by 10 to 60% of itself, and typically moves a centre by 0.1 eV, or by 0.3 for an early metal's d and 0.7 for a metal's p."}, "notes": ["Our DFT code projects the states on free atoms' orbitals, made orthogonal by Löwdin's method, and our own script averages over energy, so counts and shares are approximate.", "A shell's centre is the mean energy of the middle 80% of its filled states, over all its element's atoms, and its marks are the means around their 10% and 90% points. Its count includes its share of the bonds, so a formally empty shell has one too.", "What a shell has below the lowest energy that is counted, as in the 2s bands of N, O and F, is left out, so its count can be short.", "Energies are from the valence-band top, and states are counted down to −12 eV, or −17 for Cs 5p and Ba 5p. A shell may have gaps between its marks, so its centre is a mean and needn't be a level. Weight in a distant band can pull a mark far out, and the centre too.", "The shares of the highest filled and the lowest empty state are means over any states that are degenerate with them. Those within 0.3 eV can differ, since a flatter band nearby can outweigh that state.", "The empty d shell of Ba is projected on for the shares, and not for the counts.", "The empty d shell of Cs isn't projected on, so the other atoms' shares take in part of that weight.", "The d shell of Ba is wide enough to take in part of the neighbours' states, so its weight in the filled states can be too high.", "These states are calculated without spin–orbit coupling, which would split Ba 5p and Cs 5p.", "The remaining notes are on the crystal's structure and ground state.", "The gap in r²SCAN is typically 20 to 30% too narrow, by our tests."], "caution": "Some of these results are doubtful; see the notes after them.", "values": {"filled_shells": {"Cs 5p": {"electrons_per_atom": 6.0, "centre_eV": -6.18, "lower_mark_eV": -6.5, "upper_mark_eV": -5.3}, "Ba 5p": {"electrons_per_atom": 5.9, "centre_eV": -10.1, "lower_mark_eV": -10.2, "upper_mark_eV": -8.5}, "P 3p": {"electrons_per_atom": 1.1, "centre_eV": -4.79, "lower_mark_eV": -8.4, "upper_mark_eV": -2.3}, "O 2p": {"electrons_per_atom": 5.1, "centre_eV": -2.41, "lower_mark_eV": -6.0, "upper_mark_eV": -0.4}}, "shares_within_0.3_eV_of_the_valence_band_top_percent": {"O 2p": 97, "Ba 5d": 1, "the rest": 2}, "shares_within_0.3_eV_of_the_conduction_band_bottom_percent": {"Ba 5d": 4, "O 2p": 2, "the rest": 94}, "shares_of_the_highest_filled_state_percent": {"O 2p": 97, "the rest": 3}, "shares_of_the_lowest_empty_state_percent": {"Ba 5d": 3, "O 2p": 1, "the rest": 96}}, "structure": {"cell": {"a": 7.106, "b": 10.838, "c": 10.732, "beta": 105.66}, "sites": [["Cs", "4e", 0.2467, 0.1727, 0.0042], ["Li", "4e", 0.3362, 0.7413, 0.6414], ["Ba", "4e", 0.195, 0.5577, 0.8781], ["P", "4e", 0.1632, 0.6351, 0.3374], ["P", "4e", 0.3774, 0.0155, 0.6974], ["O", "4e", 0.004, 0.0494, 0.1617], ["O", "4e", 0.1234, 0.7212, 0.221], ["O", "4e", 0.1803, 0.0576, 0.612], ["O", "4e", 0.2428, 0.705, 0.4632], ["O", "4e", 0.346, 0.5451, 0.3287], ["O", "4e", 0.4647, 0.586, 0.1304], ["O", "4e", 0.4804, 0.6204, 0.7565]], "relaxed_in": "r²SCAN", "starting_structure": "a measured one from the Crystallography Open Database"}, "ground_state": {"method": "r²SCAN", "program": "our DFT code", "energy_above_hull_meV_per_atom": 0, "magnetic_order": "none"}, "notes_on_the_results": {"notes": ["The highest energy at which Cs 5p holds most of the states is −5.99 eV, with no empty range between that and the next filled states. The highest energy at which Ba 5p holds most of the states is −9.99 eV, and the next band begins 0.75 eV above that.", "The rest of the states lies in shells that aren't named, such as most elements' outer s, or in no orbital, as between the atoms. At the conduction-band bottom it is so large that the named shells are a poor description. Most metals' empty p shells aren't projected on, so their neighbours' counts and shares take in part of that weight."]}, "run_times": {"this_property": ["Our DFT code, r²SCAN single point with density of states, 2 runs (48 atoms, 36 k-points, 240-point k-mesh for the density of states): 2.2 to 2.4 min each on 16 vCPUs (AMD EPYC).", "Of these, the runs added for the analysis of the shells (methods run: r²SCAN) used 38 vCPU-minutes.", "Of these, the runs added for the analysis of the band edges (methods run: r²SCAN) used 35 vCPU-minutes.", "A calculation may also rest on runs that weren't added for it."]}}